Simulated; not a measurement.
{"formula": "Cs2CaF4", "space_group": "I4/mmm", "property": "elastic stiffness", "method": {"name": "r²SCAN, from the stresses under strains of about 1% with the atoms relaxed, at 0 K", "program": "dft", "known_error": "In our tests of r²SCAN on semiconductors and insulators without moments, the bulk modulus was typically 6% from the measured one (167 crystals), and the shear modulus 4%, mostly too high (57)."}, "notes": ["The constants are the independent ones, in Voigt's notation, with x along a and y in the plane of a and b.", "The first three moduli are a polycrystal's, as Hill's means of Reuss's and Voigt's bounds, and they give the sound speeds and the Debye temperature. The hydrostatic bulk modulus is a single crystal's, in the limit of zero pressure. The minimum conductivity is Cahill's estimate of what vibrations alone would carry in the same solid fully disordered, at high temperature, and isn't the crystal's.", "An elastically stable crystal can still have unstable vibrations.", "The remaining notes are on the crystal's structure and ground state.", "The gap of a halide in r²SCAN is typically 25 to 35% too narrow, by our tests."], "structure": {"cell": {"a": 4.491, "c": 14.869}, "sites": [["Cs", "4e", 0, 0, 0.3508], ["Ca", "2a", 0, 0, 0], ["F", "4c", 0, 0.5, 0], ["F", "4e", 0, 0, 0.1513]], "relaxed_in": "r²SCAN", "starting_structure": "a calculated one from the Materials Project"}, "values": {"bulk_modulus_GPa": 37.8, "shear_modulus_GPa": 16.5, "young_modulus_GPa": 43.3, "poisson_ratio": 0.31, "elastically_stable": true, "elastic_constants_GPa": {"C11": 78.5, "C12": 18.7, "C13": 20.4, "C33": 65.1, "C44": 9.6, "C66": 17.9}, "density_g_per_cm3": 4.23, "hydrostatic_bulk_modulus_GPa": 37.8, "bulk_modulus_bounds_GPa": [37.8, 37.9], "shear_modulus_bounds_GPa": [14.8, 18.3], "universal_anisotropy_index": 1.2, "bulk_over_shear_modulus": 2.29, "young_moduli_along_x_y_z_GPa": [70.0, 70.0, 56.5], "linear_compressibilities_along_x_y_z_per_TPa": [8.13, 8.13, 10.3], "longitudinal_sound_speed_km_per_s": 3.76, "transverse_sound_speed_km_per_s": 1.98, "mean_sound_speed_km_per_s": 2.21, "debye_temperature_K": 237, "minimum_lattice_thermal_conductivity_W_per_m_K": 0.56}, "ground_state": {"method": "r²SCAN", "program": "dft", "energy_above_hull_meV_per_atom": 0, "magnetic_order": "none"}, "run_times": {"this_property": ["r²SCAN relaxation in a fixed cell for the elastic constants, 2 runs (7 atoms, 147 k-points, 4 steps): 7 to 9 s each on 16 vCPUs (AMD EPYC).", "r²SCAN relaxation in a fixed cell for the elastic constants, 3 runs (7 atoms, 147 k-points): from 7 s (2 steps) to 15 s (4 steps) on 4 vCPUs (AMD EPYC), summing to 36 s.", "Together these used 6.7 vCPU-minutes."]}}